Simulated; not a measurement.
{"material": "amorphous Ho₀.₇Ge₀.₃O₁.₆₅ on 4H-SiC", "family": "amorphous insulators on GaN and silicon carbide", "design": {"channel": "4H-SiC", "host": "Ho", "guest": "Ge", "share": 0.3, "nitrogen": 0}, "what": "one periodic stack of amorphous Ho₀.₇Ge₀.₃O₁.₆₅ and 4H-SiC(0001), with two interfaces", "formula": "Ho26C120Ge11H24O73Si120", "method": "Quenched from the melt with the learned potential PET-MAD, and partly relaxed in r²SCAN (our DFT code) with the channel's inner planes held. The barriers use this stack's line-up, HSE06 edges for the channel, and dielectric-dependent PBE0 edges for the vibrating glass. The channel is two mirrored halves, whose backs are capped with hydrogen and face each other across a gap.", "check_against_measurements": {"summary": "Barriers for holes were compared with 18 photoemission values from three groups, mostly of simple oxides on GaN. A change of insulator within one group's values was 0.63 eV off, against 1.03 eV for predicting no change, but among the metal oxides alone it was hardly better than predicting no change. Barriers for electrons failed the same check (1.6 eV off, no better than no change), and oxynitrides, the interface's own dipole and the other properties are unchecked.", "properties": {"barrier for holes": {"bar": "missed, with an error in a change of 0.63 eV, where 0.5 was allowed and predicting no change gives 1.03", "least_change_taken_as_resolved": "0.65 eV"}}, "failed": {"barrier for electrons": "an error in a change of 1.63 eV, against a bar of 0.50 and 1.60 for predicting no change"}}, "known_limit": "Against 12 measured cases on GaN and SiC, ten of this method's conduction edges were within about 0.8 eV, as often high as low. MgO's was about 3 eV too low, and that of an oxide of Al and Ti 1.5 eV too high. So a change in the barrier for electrons between insulators was no better than predicting none. Where our DFT code holds a lanthanide's 4f shell in the core, it uses pslibrary's PAW files with an added f projector. That projector was set by agreement with VASP, so a repeat in VASP isn't wholly independent.", "caveats": ["The learned potential treated Ho as Y. DFT has Ho with its 4f shell in the core, so the edges leave out any 4f levels.", "By our own rule, a cell is partly crystallised if its cations' strongest Bragg peak is over half a perfect crystal's. Glassy ones have 0.15 to 0.4 of it, and some lie between.", "The hybrid's gaps of these glasses can miss those of real films by about 2 eV either way. Silica's is 9.9 eV against a measured 8.9 (Afanas'ev and Stesmans, 2000), and MgO's barriers on GaN are 2.3 eV for holes and 0.1 for electrons, against a measured 1.2 and 2.8 (Supardan and colleagues, 2019)."], "quench_ps": 13.8, "partly_crystallised": false, "strongest_bragg_peak_of_the_cations": 0.332, "barriers_ev": {"electrons": null, "holes": null}, "r2scan_gap_at_one_k_point_ev": 0.005, "largest_force_left_ev_angstrom": 0.086, "structure_from_learned_potential": {"lattice_angstrom": [[9.228, 5.328, 0.0], [-9.228, 5.328, 0.0], [0.0, 0.0, 45.073]], "sites_fractional": [["Si", 0.001, 0.4994, 0.6102], ["Si", 0.1659, 0.8354, 0.61], ["Si", 0.9991, 0.0014, 0.6088], ["Si", 0.1694, 0.3314, 0.6076], ["Si", 0.3266, 0.6602, 0.6083], ["Si", 0.3385, 0.1713, 0.6084], ["Si", 0.5013, 0.5008, 0.6097], ["Si", 0.6653, 0.8355, 0.6073], ["Si", 0.5013, 0.0035, 0.6072], ["Si", 0.6675, 0.3323, 0.6076], ["Si", 0.831, 0.6711, 0.6099], ["Si", 0.835, 0.1699, 0.6083], ["C", 0.1638, 0.6673, 0.5948], ["C", 0.3333, 0.0011, 0.5948], ["C", 0.1682, 0.1644, 0.594], ["C", 0.335, 0.4994, 0.5939], ["C", 0.496, 0.8326, 0.5944], ["C", 0.503, 0.3356, 0.5939], ["C", 0.6661, 0.6684, 0.5944], ["C", 0.8337, 0.0029, 0.5942], ["C", 0.6685, 0.1675, 0.5934], ["C", 0.8343, 0.5027, 0.5958], ["C", 0.9993, 0.8344, 0.5948], ["C", 0.0013, 0.3346, 0.5945], ["Si", 0.1657, 0.6667, 0.5528], ["Si", 0.3328, 0.9999, 0.5526], ["Si", 0.1669, 0.1659, 0.5524], ["Si", 0.3339, 0.5, 0.5524], ["Si", 0.4988, 0.8329, 0.5524], ["Si", 0.5003, 0.3339, 0.5523], ["Si", 0.6665, 0.6666, 0.5526], ["Si", 0.8338, 0.0008, 0.5523], ["Si", 0.6671, 0.1668, 0.5519], ["Si", 0.8338, 0.501, 0.5531], ["Si", 0.9998, 0.8333, 0.5529], ["Si", 0.0001, 0.3338, 0.5526], ["C", 0.1667, 0.5, 0.5383], ["C", 0.3333, 0.8333, 0.5383], ["C", 0.1667, 1.0, 0.5383], ["C", 0.3333, 0.3333, 0.5383], ["C", 0.5, 0.6667, 0.5383], ["C", 0.5, 0.1667, 0.5383], ["C", 0.6667, 0.5, 0.5383], ["C", 0.8333, 0.8333, 0.5383], ["C", 0.6667, 1.0, 0.5383], ["C", 0.8333, 0.3333, 0.5383], ["C", 0.0, 0.6667, 0.5383], ["C", 0.0, 0.1667, 0.5383], ["Si", 0.1667, 0.5, 0.4963], ["Si", 0.3333, 0.8333, 0.4963], ["Si", 0.1667, 1.0, 0.4963], ["Si", 0.3333, 0.3333, 0.4963], ["Si", 0.5, 0.6667, 0.4963], ["Si", 0.5, 0.1667, 0.4963], ["Si", 0.6667, 0.5, 0.4963], ["Si", 0.8333, 0.8333, 0.4963], ["Si", 0.6667, 1.0, 0.4963], ["Si", 0.8333, 0.3333, 0.4963], ["Si", 0.0, 0.6667, 0.4963], ["Si", 0.0, 0.1667, 0.4963], ["C", 0.1667, 0.6667, 0.4823], ["C", 0.3333, 0.0, 0.4823], ["C", 0.1667, 0.1667, 0.4823], ["C", 0.3333, 0.5, 0.4823], ["C", 0.5, 0.8333, 0.4823], ["C", 0.5, 0.3333, 0.4823], ["C", 0.6667, 0.6667, 0.4823], ["C", 0.8333, 0.0, 0.4823], ["C", 0.6667, 0.1667, 0.4823], ["C", 0.8333, 0.5, 0.4823], ["C", 0.0, 0.8333, 0.4823], ["C", 0.0, 0.3333, 0.4823], ["Si", 0.1667, 0.6667, 0.4404], ["Si", 0.3333, 0.0, 0.4404], ["Si", 0.1667, 0.1667, 0.4404], ["Si", 0.3333, 0.5, 0.4404], ["Si", 0.5, 0.8333, 0.4404], ["Si", 0.5, 0.3333, 0.4404], ["Si", 0.6667, 0.6667, 0.4404], ["Si", 0.8333, 0.0, 0.4404], ["Si", 0.6667, 0.1667, 0.4404], ["Si", 0.8333, 0.5, 0.4404], ["Si", 0.0, 0.8333, 0.4404], ["Si", 0.0, 0.3333, 0.4404], ["C", 1.0, 0.5, 0.4266], ["C", 0.1667, 0.8333, 0.4266], ["C", 0.0, 0.0, 0.4266], ["C", 0.1667, 0.3333, 0.4266], ["C", 0.3333, 0.6667, 0.4266], ["C", 0.3333, 0.1667, 0.4266], ["C", 0.5, 0.5, 0.4266], ["C", 0.6667, 0.8333, 0.4266], ["C", 0.5, 1.0, 0.4266], ["C", 0.6667, 0.3333, 0.4266], ["C", 0.8333, 0.6667, 0.4266], ["C", 0.8333, 0.1667, 0.4266], ["Si", 1.0, 0.5, 0.3845], ["Si", 0.1667, 0.8333, 0.3845], ["Si", 0.0, 0.0, 0.3845], ["Si", 0.1667, 0.3333, 0.3845], ["Si", 0.3333, 0.6667, 0.3845], ["Si", 0.3333, 0.1667, 0.3845], ["Si", 0.5, 0.5, 0.3845], ["Si", 0.6667, 0.8333, 0.3845], ["Si", 0.5, 1.0, 0.3845], ["Si", 0.6667, 0.3333, 0.3845], ["Si", 0.8333, 0.6667, 0.3845], ["Si", 0.8333, 0.1667, 0.3845], ["C", 0.1667, 0.6667, 0.3706], ["C", 0.3333, 0.0, 0.3706], ["C", 0.1667, 0.1667, 0.3706], ["C", 0.3333, 0.5, 0.3706], ["C", 0.5, 0.8333, 0.3706], ["C", 0.5, 0.3333, 0.3706], ["C", 0.6667, 0.6667, 0.3706], ["C", 0.8333, 0.0, 0.3706], ["C", 0.6667, 0.1667, 0.3706], ["C", 0.8333, 0.5, 0.3706], ["C", 0.0, 0.8333, 0.3706], ["C", 0.0, 0.3333, 0.3706], ["H", 0.1667, 0.6667, 0.3468], ["H", 0.3333, 0.0, 0.3468], ["H", 0.1667, 0.1667, 0.3468], ["H", 0.3333, 0.5, 0.3468], ["H", 0.5, 0.8333, 0.3468], ["H", 0.5, 0.3333, 0.3468], ["H", 0.6667, 0.6667, 0.3468], ["H", 0.8333, 0.0, 0.3468], ["H", 0.6667, 0.1667, 0.3468], ["H", 0.8333, 0.5, 0.3468], ["H", 0.0, 0.8333, 0.3468], ["H", 0.0, 0.3333, 0.3468], ["Si", 0.0034, 0.5047, 0.9974], ["Si", 0.1673, 0.8387, 0.999], ["Si", 0.0031, 0.0053, 0.0004], ["Si", 0.1716, 0.339, 0.0002], ["Si", 0.336, 0.6731, 0.9985], ["Si", 0.3327, 0.1702, 0.0009], ["Si", 0.5026, 0.5066, 0.9984], ["Si", 0.6706, 0.8402, 0.9977], ["Si", 0.5018, 0.0036, 0.0016], ["Si", 0.6644, 0.3343, 0.0006], ["Si", 0.8363, 0.6737, 0.9992], ["Si", 0.8377, 0.1716, 0.9999], ["C", 0.1676, 0.6704, 0.013], ["C", 0.3348, 0.0037, 0.0144], ["C", 0.1693, 0.1709, 0.0148], ["C", 0.3373, 0.5072, 0.0139], ["C", 0.5034, 0.8377, 0.0136], ["C", 0.5004, 0.3375, 0.0141], ["C", 0.6693, 0.6731, 0.0132], ["C", 0.8343, 0.0036, 0.014], ["C", 0.6688, 0.1706, 0.0145], ["C", 0.8339, 0.5021, 0.0124], ["C", 0.002, 0.837, 0.0145], ["C", 0.0025, 0.3392, 0.0138], ["Si", 0.1665, 0.6667, 0.055], ["Si", 0.3331, 0.0002, 0.0559], ["Si", 0.1671, 0.1673, 0.056], ["Si", 0.3342, 0.5016, 0.0553], ["Si", 0.5007, 0.8336, 0.0554], ["Si", 0.5, 0.3344, 0.0557], ["Si", 0.6671, 0.6683, 0.055], ["Si", 0.8331, 0.0001, 0.0554], ["Si", 0.6673, 0.1674, 0.056], ["Si", 0.8337, 0.5004, 0.055], ["Si", 0.0002, 0.8337, 0.0556], ["Si", 0.0006, 0.3348, 0.0553], ["C", 0.1667, 0.5, 0.0697], ["C", 0.3333, 0.8333, 0.0697], ["C", 0.1667, 1.0, 0.0697], ["C", 0.3333, 0.3333, 0.0697], ["C", 0.5, 0.6667, 0.0697], ["C", 0.5, 0.1667, 0.0697], ["C", 0.6667, 0.5, 0.0697], ["C", 0.8333, 0.8333, 0.0697], ["C", 0.6667, 1.0, 0.0697], ["C", 0.8333, 0.3333, 0.0697], ["C", 0.0, 0.6667, 0.0697], ["C", 0.0, 0.1667, 0.0697], ["Si", 0.1667, 0.5, 0.1117], ["Si", 0.3333, 0.8333, 0.1117], ["Si", 0.1667, 1.0, 0.1117], ["Si", 0.3333, 0.3333, 0.1117], ["Si", 0.5, 0.6667, 0.1117], ["Si", 0.5, 0.1667, 0.1117], ["Si", 0.6667, 0.5, 0.1117], ["Si", 0.8333, 0.8333, 0.1117], ["Si", 0.6667, 1.0, 0.1117], ["Si", 0.8333, 0.3333, 0.1117], ["Si", 0.0, 0.6667, 0.1117], ["Si", 0.0, 0.1667, 0.1117], ["C", 0.1667, 0.6667, 0.1257], ["C", 0.3333, 0.0, 0.1257], ["C", 0.1667, 0.1667, 0.1257], ["C", 0.3333, 0.5, 0.1257], ["C", 0.5, 0.8333, 0.1257], ["C", 0.5, 0.3333, 0.1257], ["C", 0.6667, 0.6667, 0.1257], ["C", 0.8333, 0.0, 0.1257], ["C", 0.6667, 0.1667, 0.1257], ["C", 0.8333, 0.5, 0.1257], ["C", 0.0, 0.8333, 0.1257], ["C", 0.0, 0.3333, 0.1257], ["Si", 0.1667, 0.6667, 0.1676], ["Si", 0.3333, 0.0, 0.1676], ["Si", 0.1667, 0.1667, 0.1676], ["Si", 0.3333, 0.5, 0.1676], ["Si", 0.5, 0.8333, 0.1676], ["Si", 0.5, 0.3333, 0.1676], ["Si", 0.6667, 0.6667, 0.1676], ["Si", 0.8333, 0.0, 0.1676], ["Si", 0.6667, 0.1667, 0.1676], ["Si", 0.8333, 0.5, 0.1676], ["Si", 0.0, 0.8333, 0.1676], ["Si", 0.0, 0.3333, 0.1676], ["C", 1.0, 0.5, 0.1814], ["C", 0.1667, 0.8333, 0.1814], ["C", 0.0, 0.0, 0.1814], ["C", 0.1667, 0.3333, 0.1814], ["C", 0.3333, 0.6667, 0.1814], ["C", 0.3333, 0.1667, 0.1814], ["C", 0.5, 0.5, 0.1814], ["C", 0.6667, 0.8333, 0.1814], ["C", 0.5, 1.0, 0.1814], ["C", 0.6667, 0.3333, 0.1814], ["C", 0.8333, 0.6667, 0.1814], ["C", 0.8333, 0.1667, 0.1814], ["Si", 1.0, 0.5, 0.2234], ["Si", 0.1667, 0.8333, 0.2234], ["Si", 0.0, 0.0, 0.2234], ["Si", 0.1667, 0.3333, 0.2234], ["Si", 0.3333, 0.6667, 0.2234], ["Si", 0.3333, 0.1667, 0.2234], ["Si", 0.5, 0.5, 0.2234], ["Si", 0.6667, 0.8333, 0.2234], ["Si", 0.5, 1.0, 0.2234], ["Si", 0.6667, 0.3333, 0.2234], ["Si", 0.8333, 0.6667, 0.2234], ["Si", 0.8333, 0.1667, 0.2234], ["C", 0.1667, 0.6667, 0.2374], ["C", 0.3333, 0.0, 0.2374], ["C", 0.1667, 0.1667, 0.2374], ["C", 0.3333, 0.5, 0.2374], ["C", 0.5, 0.8333, 0.2374], ["C", 0.5, 0.3333, 0.2374], ["C", 0.6667, 0.6667, 0.2374], ["C", 0.8333, 0.0, 0.2374], ["C", 0.6667, 0.1667, 0.2374], ["C", 0.8333, 0.5, 0.2374], ["C", 0.0, 0.8333, 0.2374], ["C", 0.0, 0.3333, 0.2374], ["H", 0.1667, 0.6667, 0.2612], ["H", 0.3333, 0.0, 0.2612], ["H", 0.1667, 0.1667, 0.2612], ["H", 0.3333, 0.5, 0.2612], ["H", 0.5, 0.8333, 0.2612], ["H", 0.5, 0.3333, 0.2612], ["H", 0.6667, 0.6667, 0.2612], ["H", 0.8333, 0.0, 0.2612], ["H", 0.6667, 0.1667, 0.2612], ["H", 0.8333, 0.5, 0.2612], ["H", 0.0, 0.8333, 0.2612], ["H", 0.0, 0.3333, 0.2612], ["O", 0.247, 0.0865, 0.7792], ["O", 0.7584, 0.0445, 0.8065], ["O", 0.99, 0.667, 0.7863], ["Ho", 0.1067, 0.3852, 0.6798], ["O", 0.238, 0.5362, 0.9146], ["O", 0.663, 0.8431, 0.6432], ["O", 0.0393, 0.1837, 0.7609], ["O", 0.1717, 0.8466, 0.9633], ["O", 0.7272, 0.1042, 0.7504], ["O", 0.6378, 0.3375, 0.7661], ["Ho", 0.9882, 0.2224, 0.8076], ["Ho", 0.1794, 0.0499, 0.6757], ["O", 0.1618, 0.842, 0.6465], ["O", 0.6441, 0.0177, 0.6914], ["Ho", 0.7762, 0.3027, 0.8664], ["O", 0.3591, 0.134, 0.7103], ["Ge", 0.8953, 0.129, 0.735], ["Ge", 0.4781, 0.5929, 0.7214], ["O", 0.5158, 0.0162, 0.6442], ["O", 0.3494, 0.8329, 0.7108], ["O", 0.2978, 0.5521, 0.7099], ["O", 0.0253, 0.6049, 0.8464], ["Ge", 0.9692, 0.5083, 0.8053], ["O", 0.8976, 0.0706, 0.9113], ["Ho", 0.986, 0.6606, 0.675], ["Ho", 0.2459, 0.8714, 0.7933], ["O", 0.787, 0.4088, 0.8223], ["O", 0.9134, 0.1987, 0.8567], ["O", 0.3219, 0.7589, 0.825], ["Ho", 0.9271, 0.8699, 0.9291], ["O", 0.0043, 0.5099, 0.9606], ["O", 0.1619, 0.2033, 0.8296], ["Ho", 0.9148, 0.76, 0.7437], ["O", 0.5787, 0.8527, 0.8984], ["O", 0.6442, 0.3182, 0.9631], ["Ho", 0.345, 0.5939, 0.7965], ["O", 0.7446, 0.705, 0.7736], ["O", 0.982, 0.6993, 0.9083], ["O", 0.4528, 0.2228, 0.8279], ["Ho", 0.8015, 0.5036, 0.9297], ["O", 0.1707, 0.3199, 0.6427], ["Ge", 0.6294, 0.5511, 0.8781], ["O", 0.233, 0.6772, 0.7656], ["Ho", 0.9887, 0.8008, 0.8597], ["O", 0.4935, 0.1149, 0.912], ["Ho", 0.3764, 0.0431, 0.8663], ["Ho", 0.5084, 0.0575, 0.7272], ["Ho", 0.5173, 0.3476, 0.677], ["O", 0.559, 0.7424, 0.8138], ["O", 0.3136, 0.6474, 0.6441], ["Ho", 0.682, 0.0307, 0.9281], ["O", 0.4466, 0.5204, 0.8828], ["O", 0.8366, 0.1742, 0.9642], ["Ge", 0.2366, 0.6659, 0.7276], ["O", 0.8181, 0.5798, 0.7152], ["O", 0.8424, 0.6781, 0.9634], ["Ho", 0.6597, 0.9112, 0.849], ["O", 0.5952, 0.7202, 0.697], ["O", 0.844, 0.3277, 0.9118], ["O", 0.1485, 0.286, 0.8895], ["O", 0.2638, 0.798, 0.8834], ["O", 0.6653, 0.3125, 0.6442], ["Ho", 0.6721, 0.8672, 0.7736], ["Ge", 0.9979, 0.1019, 0.8759], ["Ho", 0.1793, 0.7073, 0.9302], ["O", 0.0031, 0.4957, 0.6467], ["O", 0.4634, 0.9899, 0.7747], ["O", 0.7182, 0.6225, 0.845], ["O", 0.3453, 0.6916, 0.9627], ["O", 0.5096, 0.4934, 0.6453], ["O", 0.0112, 0.8566, 0.6989], ["O", 0.7049, 0.6637, 0.9097], ["Ge", 0.2109, 0.663, 0.855], ["O", 0.9243, 0.2687, 0.7107], ["Ge", 0.2558, 0.4711, 0.8793], ["O", 0.8307, 0.1785, 0.6454], ["Ge", 0.4831, 0.16, 0.9479], ["O", 0.8774, 0.9348, 0.8553], ["O", 0.6569, 0.2596, 0.6972], ["Ho", 0.4954, 0.6566, 0.9301], ["O", 0.6536, 0.4066, 0.8886], ["Ho", 0.4738, 0.81, 0.6711], ["O", 0.0886, 0.0006, 0.8898], ["O", 0.5937, 0.0896, 0.8514], ["Ge", 0.6775, 0.1606, 0.6656], ["Ho", 0.0262, 0.3069, 0.9319], ["O", 0.5093, 0.5146, 0.963], ["O", 0.83, 0.6831, 0.6465], ["Ho", 0.6467, 0.178, 0.7963], ["Ho", 0.2697, 0.2356, 0.7406], ["O", 0.99, 0.9993, 0.6451], ["O", 0.147, 0.2111, 0.701], ["O", 0.0066, 0.0092, 0.9653], ["O", 0.4775, 0.6723, 0.7548], ["O", 0.4676, 0.4277, 0.7205], ["O", 0.9033, 0.3587, 0.7786], ["O", 0.1936, 0.9286, 0.8359], ["O", 0.0641, 0.5713, 0.712], ["O", 0.3833, 0.3918, 0.7904], ["Ho", 0.6444, 0.5041, 0.7987], ["Ho", 0.8146, 0.8608, 0.6777], ["O", 0.5083, 0.0197, 0.9647], ["O", 0.6674, 0.8487, 0.961], ["O", 0.34, 0.1676, 0.9641], ["O", 0.8416, 0.9421, 0.7296], ["Ho", 0.8215, 0.3902, 0.7342], ["Ge", 0.3049, 0.2142, 0.809], ["O", 0.3543, 0.1808, 0.6447], ["O", 0.1754, 0.3386, 0.9652], ["O", 0.1138, 0.4678, 0.8141]]}, "structure_after_r2scan": {"lattice_angstrom": [[9.228, 5.328, 0.0], [-9.228, 5.328, 0.0], [0.0, 0.0, 45.073]], "sites_fractional": [["Si", 0.0008, 0.497, 0.6103], ["Si", 0.1648, 0.8324, 0.6103], ["Si", 0.9984, 0.9995, 0.6094], ["Si", 0.1683, 0.331, 0.6079], ["Si", 0.3283, 0.6613, 0.6082], ["Si", 0.3361, 0.1682, 0.6087], ["Si", 0.5007, 0.4979, 0.6102], ["Si", 0.6648, 0.8327, 0.6079], ["Si", 0.5003, 0.0, 0.6077], ["Si", 0.6657, 0.3292, 0.6081], ["Si", 0.831, 0.6681, 0.6103], ["Si", 0.8336, 0.1677, 0.6086], ["C", 0.1627, 0.6648, 0.5947], ["C", 0.3318, 0.9979, 0.595], ["C", 0.1662, 0.1624, 0.5942], ["C", 0.3339, 0.4975, 0.5941], ["C", 0.4965, 0.8309, 0.5942], ["C", 0.5007, 0.3321, 0.5941], ["C", 0.665, 0.6652, 0.5947], ["C", 0.8324, 0.0001, 0.5946], ["C", 0.6666, 0.1646, 0.5935], ["C", 0.8324, 0.4993, 0.596], ["C", 0.9979, 0.8317, 0.5949], ["C", 0.9993, 0.3317, 0.5944], ["Si", 0.1659, 0.6667, 0.5529], ["Si", 0.3329, 0.9997, 0.5528], ["Si", 0.1669, 0.1659, 0.5526], ["Si", 0.3343, 0.5, 0.5526], ["Si", 0.4996, 0.8331, 0.5524], ["Si", 0.5004, 0.3337, 0.5525], ["Si", 0.6667, 0.6664, 0.5528], ["Si", 0.8339, 0.0007, 0.5526], ["Si", 0.6671, 0.1666, 0.5521], ["Si", 0.8338, 0.5007, 0.5533], ["Si", 0.0, 0.8333, 0.553], ["Si", 0.0002, 0.3336, 0.5526], ["C", 0.1667, 0.5, 0.5383], ["C", 0.3333, 0.8333, 0.5383], ["C", 0.1667, 1.0, 0.5383], ["C", 0.3333, 0.3333, 0.5383], ["C", 0.5, 0.6667, 0.5383], ["C", 0.5, 0.1667, 0.5383], ["C", 0.6667, 0.5, 0.5383], ["C", 0.8333, 0.8333, 0.5383], ["C", 0.6667, 1.0, 0.5383], ["C", 0.8333, 0.3333, 0.5383], ["C", 0.0, 0.6667, 0.5383], ["C", 0.0, 0.1667, 0.5383], ["Si", 0.1667, 0.5, 0.4963], ["Si", 0.3333, 0.8333, 0.4963], ["Si", 0.1667, 1.0, 0.4963], ["Si", 0.3333, 0.3333, 0.4963], ["Si", 0.5, 0.6667, 0.4963], ["Si", 0.5, 0.1667, 0.4963], ["Si", 0.6667, 0.5, 0.4963], ["Si", 0.8333, 0.8333, 0.4963], ["Si", 0.6667, 1.0, 0.4963], ["Si", 0.8333, 0.3333, 0.4963], ["Si", 0.0, 0.6667, 0.4963], ["Si", 0.0, 0.1667, 0.4963], ["C", 0.1667, 0.6667, 0.4823], ["C", 0.3333, 0.0, 0.4823], ["C", 0.1667, 0.1667, 0.4823], ["C", 0.3333, 0.5, 0.4823], ["C", 0.5, 0.8333, 0.4823], ["C", 0.5, 0.3333, 0.4823], ["C", 0.6667, 0.6667, 0.4823], ["C", 0.8333, 0.0, 0.4823], ["C", 0.6667, 0.1667, 0.4823], ["C", 0.8333, 0.5, 0.4823], ["C", 0.0, 0.8333, 0.4823], ["C", 0.0, 0.3333, 0.4823], ["Si", 0.1667, 0.6667, 0.4404], ["Si", 0.3333, 0.0, 0.4404], ["Si", 0.1667, 0.1667, 0.4404], ["Si", 0.3333, 0.5, 0.4404], ["Si", 0.5, 0.8333, 0.4404], ["Si", 0.5, 0.3333, 0.4404], ["Si", 0.6667, 0.6667, 0.4404], ["Si", 0.8333, 0.0, 0.4404], ["Si", 0.6667, 0.1667, 0.4404], ["Si", 0.8333, 0.5, 0.4404], ["Si", 0.0, 0.8333, 0.4404], ["Si", 0.0, 0.3333, 0.4404], ["C", 1.0, 0.5, 0.4266], ["C", 0.1667, 0.8333, 0.4266], ["C", 0.0, 0.0, 0.4266], ["C", 0.1667, 0.3333, 0.4266], ["C", 0.3333, 0.6667, 0.4266], ["C", 0.3333, 0.1667, 0.4266], ["C", 0.5, 0.5, 0.4266], ["C", 0.6667, 0.8333, 0.4266], ["C", 0.5, 1.0, 0.4266], ["C", 0.6667, 0.3333, 0.4266], ["C", 0.8333, 0.6667, 0.4266], ["C", 0.8333, 0.1667, 0.4266], ["Si", 1.0, 0.5, 0.3845], ["Si", 0.1667, 0.8333, 0.3845], ["Si", 0.0, 0.0, 0.3845], ["Si", 0.1667, 0.3333, 0.3845], ["Si", 0.3333, 0.6667, 0.3845], ["Si", 0.3333, 0.1667, 0.3845], ["Si", 0.5, 0.5, 0.3845], ["Si", 0.6667, 0.8333, 0.3845], ["Si", 0.5, 1.0, 0.3845], ["Si", 0.6667, 0.3333, 0.3845], ["Si", 0.8333, 0.6667, 0.3845], ["Si", 0.8333, 0.1667, 0.3845], ["C", 0.1667, 0.6667, 0.3706], ["C", 0.3333, 0.0, 0.3706], ["C", 0.1667, 0.1667, 0.3706], ["C", 0.3333, 0.5, 0.3706], ["C", 0.5, 0.8333, 0.3706], ["C", 0.5, 0.3333, 0.3706], ["C", 0.6667, 0.6667, 0.3706], ["C", 0.8333, 0.0, 0.3706], ["C", 0.6667, 0.1667, 0.3706], ["C", 0.8333, 0.5, 0.3706], ["C", 0.0, 0.8333, 0.3706], ["C", 0.0, 0.3333, 0.3706], ["H", 0.1667, 0.6667, 0.3468], ["H", 0.3333, 0.0, 0.3468], ["H", 0.1667, 0.1667, 0.3468], ["H", 0.3333, 0.5, 0.3468], ["H", 0.5, 0.8333, 0.3468], ["H", 0.5, 0.3333, 0.3468], ["H", 0.6667, 0.6667, 0.3468], ["H", 0.8333, 0.0, 0.3468], ["H", 0.6667, 0.1667, 0.3468], ["H", 0.8333, 0.5, 0.3468], ["H", 0.0, 0.8333, 0.3468], ["H", 0.0, 0.3333, 0.3468], ["Si", 0.0026, 0.5029, 0.9971], ["Si", 0.1682, 0.8372, 0.9984], ["Si", 0.0028, 0.0036, 0.9993], ["Si", 0.1709, 0.3374, 0.9994], ["Si", 0.3362, 0.6715, 0.998], ["Si", 0.3335, 0.1685, 0.0], ["Si", 0.5021, 0.5037, 0.9981], ["Si", 0.6692, 0.8363, 0.9976], ["Si", 0.5015, 0.0015, 0.0016], ["Si", 0.6643, 0.3326, 1.0], ["Si", 0.8357, 0.6709, 0.9985], ["Si", 0.836, 0.1693, 0.9991], ["C", 0.1667, 0.6677, 0.0128], ["C", 0.3338, 0.0013, 0.0141], ["C", 0.1684, 0.1682, 0.014], ["C", 0.3354, 0.5043, 0.0136], ["C", 0.5021, 0.835, 0.0134], ["C", 0.4997, 0.335, 0.0136], ["C", 0.668, 0.6696, 0.013], ["C", 0.8331, 0.0008, 0.0134], ["C", 0.668, 0.1686, 0.0142], ["C", 0.8329, 0.4998, 0.0122], ["C", 0.0009, 0.8342, 0.0139], ["C", 0.0006, 0.3361, 0.0133], ["Si", 0.1669, 0.6668, 0.0549], ["Si", 0.3331, 0.0002, 0.0557], ["Si", 0.1674, 0.1673, 0.0556], ["Si", 0.3343, 0.5015, 0.0552], ["Si", 0.5009, 0.8334, 0.0554], ["Si", 0.5001, 0.3342, 0.0555], ["Si", 0.6674, 0.668, 0.055], ["Si", 0.8333, 0.0, 0.0552], ["Si", 0.6676, 0.1676, 0.0558], ["Si", 0.8337, 0.5001, 0.0549], ["Si", 0.0005, 0.8339, 0.0553], ["Si", 0.0006, 0.3345, 0.0551], ["C", 0.1667, 0.5, 0.0697], ["C", 0.3333, 0.8333, 0.0697], ["C", 0.1667, 1.0, 0.0697], ["C", 0.3333, 0.3333, 0.0697], ["C", 0.5, 0.6667, 0.0697], ["C", 0.5, 0.1667, 0.0697], ["C", 0.6667, 0.5, 0.0697], ["C", 0.8333, 0.8333, 0.0697], ["C", 0.6667, 1.0, 0.0697], ["C", 0.8333, 0.3333, 0.0697], ["C", 0.0, 0.6667, 0.0697], ["C", 0.0, 0.1667, 0.0697], ["Si", 0.1667, 0.5, 0.1117], ["Si", 0.3333, 0.8333, 0.1117], ["Si", 0.1667, 1.0, 0.1117], ["Si", 0.3333, 0.3333, 0.1117], ["Si", 0.5, 0.6667, 0.1117], ["Si", 0.5, 0.1667, 0.1117], ["Si", 0.6667, 0.5, 0.1117], ["Si", 0.8333, 0.8333, 0.1117], ["Si", 0.6667, 1.0, 0.1117], ["Si", 0.8333, 0.3333, 0.1117], ["Si", 0.0, 0.6667, 0.1117], ["Si", 0.0, 0.1667, 0.1117], ["C", 0.1667, 0.6667, 0.1257], ["C", 0.3333, 0.0, 0.1257], ["C", 0.1667, 0.1667, 0.1257], ["C", 0.3333, 0.5, 0.1257], ["C", 0.5, 0.8333, 0.1257], ["C", 0.5, 0.3333, 0.1257], ["C", 0.6667, 0.6667, 0.1257], ["C", 0.8333, 0.0, 0.1257], ["C", 0.6667, 0.1667, 0.1257], ["C", 0.8333, 0.5, 0.1257], ["C", 0.0, 0.8333, 0.1257], ["C", 0.0, 0.3333, 0.1257], ["Si", 0.1667, 0.6667, 0.1676], ["Si", 0.3333, 0.0, 0.1676], ["Si", 0.1667, 0.1667, 0.1676], ["Si", 0.3333, 0.5, 0.1676], ["Si", 0.5, 0.8333, 0.1676], ["Si", 0.5, 0.3333, 0.1676], ["Si", 0.6667, 0.6667, 0.1676], ["Si", 0.8333, 0.0, 0.1676], ["Si", 0.6667, 0.1667, 0.1676], ["Si", 0.8333, 0.5, 0.1676], ["Si", 0.0, 0.8333, 0.1676], ["Si", 0.0, 0.3333, 0.1676], ["C", 1.0, 0.5, 0.1814], ["C", 0.1667, 0.8333, 0.1814], ["C", 0.0, 0.0, 0.1814], ["C", 0.1667, 0.3333, 0.1814], ["C", 0.3333, 0.6667, 0.1814], ["C", 0.3333, 0.1667, 0.1814], ["C", 0.5, 0.5, 0.1814], ["C", 0.6667, 0.8333, 0.1814], ["C", 0.5, 1.0, 0.1814], ["C", 0.6667, 0.3333, 0.1814], ["C", 0.8333, 0.6667, 0.1814], ["C", 0.8333, 0.1667, 0.1814], ["Si", 1.0, 0.5, 0.2234], ["Si", 0.1667, 0.8333, 0.2234], ["Si", 0.0, 0.0, 0.2234], ["Si", 0.1667, 0.3333, 0.2234], ["Si", 0.3333, 0.6667, 0.2234], ["Si", 0.3333, 0.1667, 0.2234], ["Si", 0.5, 0.5, 0.2234], ["Si", 0.6667, 0.8333, 0.2234], ["Si", 0.5, 1.0, 0.2234], ["Si", 0.6667, 0.3333, 0.2234], ["Si", 0.8333, 0.6667, 0.2234], ["Si", 0.8333, 0.1667, 0.2234], ["C", 0.1667, 0.6667, 0.2374], ["C", 0.3333, 0.0, 0.2374], ["C", 0.1667, 0.1667, 0.2374], ["C", 0.3333, 0.5, 0.2374], ["C", 0.5, 0.8333, 0.2374], ["C", 0.5, 0.3333, 0.2374], ["C", 0.6667, 0.6667, 0.2374], ["C", 0.8333, 0.0, 0.2374], ["C", 0.6667, 0.1667, 0.2374], ["C", 0.8333, 0.5, 0.2374], ["C", 0.0, 0.8333, 0.2374], ["C", 0.0, 0.3333, 0.2374], ["H", 0.1667, 0.6667, 0.2612], ["H", 0.3333, 0.0, 0.2612], ["H", 0.1667, 0.1667, 0.2612], ["H", 0.3333, 0.5, 0.2612], ["H", 0.5, 0.8333, 0.2612], ["H", 0.5, 0.3333, 0.2612], ["H", 0.6667, 0.6667, 0.2612], ["H", 0.8333, 0.0, 0.2612], ["H", 0.6667, 0.1667, 0.2612], ["H", 0.8333, 0.5, 0.2612], ["H", 0.0, 0.8333, 0.2612], ["H", 0.0, 0.3333, 0.2612], ["O", 0.2405, 0.0696, 0.7784], ["O", 0.7582, 0.0288, 0.8059], ["O", 0.9845, 0.6504, 0.7846], ["Ho", 0.1018, 0.3716, 0.6815], ["O", 0.2326, 0.5271, 0.9145], ["O", 0.6623, 0.8363, 0.6438], ["O", 0.0383, 0.1753, 0.7608], ["O", 0.1715, 0.8399, 0.9627], ["O", 0.7189, 0.0868, 0.7509], ["O", 0.6318, 0.3149, 0.7652], ["Ho", 0.985, 0.2108, 0.8075], ["Ho", 0.1765, 0.0354, 0.6765], ["O", 0.1564, 0.8346, 0.6466], ["O", 0.6391, 0.0068, 0.6919], ["Ho", 0.7689, 0.291, 0.8663], ["O", 0.3556, 0.1221, 0.71], ["Ge", 0.8887, 0.1135, 0.7361], ["Ge", 0.4785, 0.5803, 0.7219], ["O", 0.5138, 0.0069, 0.6445], ["O", 0.3464, 0.8239, 0.7111], ["O", 0.3031, 0.5469, 0.7083], ["O", 0.0185, 0.5953, 0.8456], ["Ge", 0.9629, 0.4936, 0.8051], ["O", 0.8848, 0.0597, 0.9111], ["Ho", 0.9842, 0.6499, 0.6756], ["Ho", 0.2391, 0.8561, 0.7931], ["O", 0.7798, 0.3903, 0.8219], ["O", 0.9008, 0.1798, 0.8559], ["O", 0.3104, 0.7425, 0.8244], ["Ho", 0.9172, 0.8581, 0.9289], ["O", 0.0016, 0.5058, 0.9604], ["O", 0.1565, 0.1894, 0.8285], ["Ho", 0.907, 0.7418, 0.7444], ["O", 0.571, 0.837, 0.8981], ["O", 0.6459, 0.3149, 0.9622], ["Ho", 0.3409, 0.582, 0.7966], ["O", 0.7297, 0.6785, 0.7726], ["O", 0.9787, 0.6968, 0.9081], ["O", 0.4479, 0.2052, 0.8271], ["Ho", 0.7993, 0.4992, 0.9285], ["O", 0.1671, 0.3203, 0.6429], ["Ge", 0.6194, 0.5358, 0.8775], ["O", 0.2294, 0.6622, 0.7652], ["Ho", 0.9928, 0.7953, 0.861], ["O", 0.5006, 0.1067, 0.9115], ["Ho", 0.3788, 0.0282, 0.8654], ["Ho", 0.5042, 0.0472, 0.728], ["Ho", 0.5089, 0.3329, 0.677], ["O", 0.551, 0.7358, 0.8137], ["O", 0.318, 0.6538, 0.6437], ["Ho", 0.6698, 0.0062, 0.9294], ["O", 0.4349, 0.4998, 0.8834], ["O", 0.831, 0.169, 0.9632], ["Ge", 0.2359, 0.6537, 0.7273], ["O", 0.8211, 0.5656, 0.7154], ["O", 0.8393, 0.6721, 0.9627], ["Ho", 0.6594, 0.9013, 0.8486], ["O", 0.5985, 0.708, 0.6977], ["O", 0.8673, 0.3512, 0.9088], ["O", 0.1363, 0.274, 0.8893], ["O", 0.2532, 0.7861, 0.8829], ["O", 0.6583, 0.3046, 0.6445], ["Ho", 0.6674, 0.8486, 0.7739], ["Ge", 0.9868, 0.0884, 0.8763], ["Ho", 0.1712, 0.6945, 0.9303], ["O", 0.0018, 0.4915, 0.6465], ["O", 0.4557, 0.9761, 0.7749], ["O", 0.6992, 0.5996, 0.8434], ["O", 0.3435, 0.6861, 0.962], ["O", 0.5073, 0.4856, 0.6457], ["O", 0.0061, 0.8434, 0.6995], ["O", 0.6969, 0.6495, 0.9091], ["Ge", 0.2022, 0.6492, 0.8549], ["O", 0.9166, 0.2503, 0.711], ["Ge", 0.2475, 0.4594, 0.8795], ["O", 0.8271, 0.1746, 0.6456], ["Ge", 0.4862, 0.1549, 0.9472], ["O", 0.8722, 0.9187, 0.8555], ["O", 0.6517, 0.2484, 0.6974], ["Ho", 0.4843, 0.6405, 0.9297], ["O", 0.6482, 0.3937, 0.8883], ["Ho", 0.476, 0.7981, 0.673], ["O", 0.079, 0.9899, 0.8907], ["O", 0.5904, 0.074, 0.85], ["Ge", 0.6723, 0.1493, 0.6662], ["Ho", 0.0179, 0.2971, 0.9315], ["O", 0.506, 0.5075, 0.9627], ["O", 0.8314, 0.6775, 0.6469], ["Ho", 0.6438, 0.1581, 0.7961], ["Ho", 0.2661, 0.2217, 0.7405], ["O", 0.9899, 0.9943, 0.6457], ["O", 0.1487, 0.2022, 0.7004], ["O", 0.0027, 0.003, 0.9641], ["O", 0.4712, 0.6584, 0.755], ["O", 0.4631, 0.4131, 0.7204], ["O", 0.8986, 0.3433, 0.7784], ["O", 0.1924, 0.9199, 0.8357], ["O", 0.0654, 0.554, 0.7107], ["O", 0.3808, 0.3761, 0.7899], ["Ho", 0.6336, 0.478, 0.7983], ["Ho", 0.8151, 0.8499, 0.6779], ["O", 0.5075, 0.0142, 0.9646], ["O", 0.663, 0.8386, 0.9606], ["O", 0.3431, 0.1641, 0.9631], ["O", 0.8388, 0.9275, 0.7307], ["Ho", 0.8173, 0.3741, 0.7344], ["Ge", 0.2987, 0.1965, 0.8086], ["O", 0.3464, 0.1725, 0.6449], ["O", 0.1718, 0.3367, 0.9644], ["O", 0.1084, 0.4551, 0.814]]}, "definitions": "The barrier for holes is the channel's valence edge less the insulator's, and that for electrons is the insulator's conduction edge less the channel's. By our own rule, the glass's valence edge passes over one filled level for every 20 anions, which in oxides usually puts it 0.2 to 0.7 eV under the highest, and with nitrogen can put it further. Its conduction edge passes over up to as many empty levels that are spread over fewer than ten atoms.", "notes_on_the_results": {"why_null": "Most of this design's stacks have no gap, so charge can cross their interfaces and pin the line-up. The mean barriers are left null, as are those of each stack with no gap."}, "run_times": ["r²SCAN and HSE06 on the channel's crystal in our DFT code (8 atoms): 8 s on 16 vCPUs (Intel Xeon).", "melt, quench and vibrations of the glass with PET-MAD, 6 runs (106 atoms): 1,699 to 2,194 s each on 4 vCPUs (AMD EPYC).", "r²SCAN relaxation of the glass in our DFT code, 6 runs (106 atoms): 118 to 407 s each on 16 vCPUs (AMD EPYC, Intel Xeon).", "levels of the glass in our DFT code, once with HSE06 and twice with dielectric-dependent PBE0, 6 runs (106 atoms): 286 to 583 s each on 16 vCPUs (AMD EPYC, Intel Xeon).", "melt and quench of the insulator on the channel with PET-MAD, 10 runs (278 atoms): 779 to 1,866 s each on 16 vCPUs (AMD EPYC, Intel Xeon).", "r²SCAN relaxation of the stack in our DFT code, 10 runs (374 atoms): 224 to 546 s each on 16 vCPUs (AMD EPYC, Intel Xeon)."]}